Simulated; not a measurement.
{"material": "amorphous Ba₀.₆Ti₀.₄O₁.₄ on GaN", "family": "amorphous insulators on GaN and silicon carbide", "design": {"channel": "GaN", "host": "Ba", "guest": "Ti", "share": 0.4, "nitrogen": 0}, "what": "one cell of amorphous Ba₀.₆Ti₀.₄O₁.₄", "formula": "Ba24Ti16O56", "method": "Quenched from the melt with the learned potential PET-MAD, which also gave the vibrations, and relaxed with its cell in r²SCAN (our DFT code). The gap with vibrations is from one snapshot, so its difference from the gap at rest is noisy. A gap is at Γ. It passes over one filled level for every 20 anions, and up to as many empty ones that are spread over fewer than ten atoms. The optical permittivity is from r²SCAN in VASP.", "check_against_measurements": {"summary": "Barriers for holes were compared with 18 photoemission values from three groups, mostly of simple oxides on GaN. A change of insulator within one group's values was 0.63 eV off, against 1.03 eV for predicting no change, but among the metal oxides alone it was hardly better than predicting no change. Barriers for electrons failed the same check (1.6 eV off, no better than no change), and oxynitrides, the interface's own dipole and the other properties are unchecked.", "properties": {"barrier for holes": {"bar": "missed, with an error in a change of 0.63 eV, where 0.5 was allowed and predicting no change gives 1.03", "least_change_taken_as_resolved": "0.65 eV"}}, "failed": {"barrier for electrons": "an error in a change of 1.63 eV, against a bar of 0.50 and 1.60 for predicting no change"}}, "known_limit": "Against 12 measured cases on GaN and SiC, ten of this method's conduction edges were within about 0.8 eV, as often high as low. MgO's was about 3 eV too low, and that of an oxide of Al and Ti 1.5 eV too high. So a change in the barrier for electrons between insulators was no better than predicting none.", "caveats": ["By our own rule, a cell is partly crystallised if its cations' strongest Bragg peak is over half a perfect crystal's. Glassy ones have 0.15 to 0.4 of it, and some lie between.", "The hybrid's gaps of these glasses can miss those of real films by about 2 eV either way. Silica's is 9.9 eV against a measured 8.9 (Afanas'ev and Stesmans, 2000), and MgO's barriers on GaN are 2.3 eV for holes and 0.1 for electrons, against a measured 1.2 and 2.8 (Supardan and colleagues, 2019)."], "quench_ps": 14.1, "partly_crystallised": false, "density_g_cm3": 4.475, "optical_permittivity_zz": 3.419, "gap_ev": {"r2scan": 3.257, "hse06": 4.115, "dielectric_dependent_pbe0": 5.197, "dielectric_dependent_pbe0_with_vibrations": 5.159}, "cations": {"Ba": {"anions_around": 6.042, "median_bond_angstrom": 2.725}, "Ti": {"anions_around": 4.438, "median_bond_angstrom": 1.829}}, "largest_force_left_ev_angstrom": 0.018, "structure_from_learned_potential": {"lattice_angstrom": [[12.419, 0.0, 0.0], [0.0, 12.419, 0.0], [0.0, 0.0, 12.419]], "sites_fractional": [["Ba", 0.5941, 0.0843, 0.9266], ["O", 0.8048, 0.7213, 0.7662], ["O", 0.82, 0.5214, 0.8999], ["Ti", 0.473, 0.6563, 0.3445], ["Ba", 0.9312, 0.1979, 0.479], ["Ba", 0.7879, 0.6712, 0.2538], ["Ti", 0.1441, 0.7461, 0.3267], ["Ba", 0.2999, 0.8873, 0.8527], ["O", 0.5061, 0.8558, 0.5948], ["O", 0.6944, 0.2105, 0.7867], ["O", 0.0163, 0.324, 0.6277], ["Ba", 0.6788, 0.7661, 0.9333], ["O", 0.349, 0.9866, 0.472], ["Ti", 0.3651, 0.8522, 0.5143], ["O", 0.1576, 0.0045, 0.9551], ["Ti", 0.1767, 0.9474, 0.0999], ["Ba", 0.151, 0.2542, 0.0637], ["O", 0.7166, 0.2829, 0.5662], ["Ba", 0.6425, 0.4179, 0.7701], ["Ti", 0.013, 0.0186, 0.9258], ["O", 0.442, 0.0237, 0.7732], ["O", 0.8244, 0.0955, 0.624], ["Ti", 0.975, 0.7973, 0.0123], ["O", 0.1651, 0.6166, 0.2717], ["Ti", 0.6566, 0.9762, 0.1632], ["Ba", 0.3797, 0.9526, 0.2511], ["O", 0.5607, 0.6648, 0.7848], ["O", 0.9649, 0.1326, 0.001], ["Ti", 0.9234, 0.3869, 0.2844], ["Ba", 0.9394, 0.2549, 0.7992], ["Ba", 0.2231, 0.4485, 0.8441], ["O", 0.6618, 0.3835, 0.0014], ["Ti", 0.9379, 0.8435, 0.4599], ["O", 0.055, 0.3576, 0.9205], ["Ba", 0.9596, 0.5096, 0.5302], ["Ba", 0.9176, 0.0305, 0.2201], ["O", 0.3505, 0.5632, 0.6734], ["Ba", 0.4704, 0.4687, 0.0657], ["O", 0.2345, 0.7828, 0.4413], ["O", 0.5863, 0.0769, 0.5988], ["Ba", 0.6531, 0.4119, 0.4214], ["O", 0.9662, 0.9838, 0.4218], ["O", 0.6108, 0.6197, 0.3705], ["O", 0.0123, 0.0572, 0.7879], ["O", 0.923, 0.8927, 0.9089], ["Ti", 0.5429, 0.9647, 0.6905], ["Ba", 0.1734, 0.6734, 0.6285], ["O", 0.652, 0.9379, 0.7791], ["O", 0.7534, 0.8986, 0.2433], ["O", 0.1797, 0.8365, 0.2212], ["O", 0.8316, 0.4681, 0.1377], ["O", 0.0903, 0.7205, 0.9804], ["Ti", 0.4067, 0.4861, 0.5514], ["O", 0.0186, 0.8282, 0.5781], ["Ba", 0.1453, 0.9965, 0.5471], ["Ba", 0.2121, 0.4284, 0.3326], ["O", 0.0214, 0.9155, 0.094], ["O", 0.3361, 0.6785, 0.876], ["O", 0.7969, 0.5233, 0.6651], ["O", 0.8529, 0.2577, 0.285], ["O", 0.4341, 0.6262, 0.211], ["O", 0.0301, 0.3762, 0.1798], ["O", 0.8385, 0.4893, 0.3608], ["O", 0.0084, 0.5896, 0.7378], ["O", 0.178, 0.2049, 0.5088], ["Ba", 0.6394, 0.9358, 0.43], ["O", 0.2492, 0.3011, 0.7014], ["Ba", 0.6571, 0.682, 0.6028], ["Ba", 0.2711, 0.677, 0.087], ["Ba", 0.0159, 0.522, 0.0345], ["O", 0.8736, 0.709, 0.0609], ["Ba", 0.8686, 0.911, 0.7124], ["O", 0.4566, 0.8002, 0.3881], ["O", 0.5656, 0.0257, 0.2648], ["O", 0.3054, 0.8888, 0.0609], ["Ti", 0.4311, 0.603, 0.7967], ["O", 0.6479, 0.604, 0.0661], ["O", 0.7285, 0.0852, 0.0976], ["Ti", 0.7036, 0.1655, 0.6472], ["O", 0.4544, 0.4748, 0.8608], ["O", 0.5834, 0.9174, 0.0527], ["O", 0.4004, 0.3534, 0.4952], ["Ti", 0.7405, 0.5029, 0.0286], ["O", 0.0172, 0.3692, 0.3941], ["O", 0.2843, 0.8512, 0.6376], ["Ba", 0.8208, 0.2606, 0.0748], ["O", 0.3866, 0.5711, 0.4325], ["O", 0.9938, 0.7482, 0.3589], ["Ba", 0.3813, 0.1788, 0.5906], ["O", 0.2669, 0.4393, 0.0502], ["O", 0.547, 0.4946, 0.5865], ["Ti", 0.1585, 0.3255, 0.5912], ["O", 0.1996, 0.0635, 0.1769], ["O", 0.1821, 0.4637, 0.537], ["Ti", 0.8679, 0.5927, 0.7723], ["O", 0.7996, 0.8155, 0.4949]]}, "structure_after_r2scan": {"lattice_angstrom": [[12.462, 0.207, -0.225], [0.207, 11.79, -0.717], [-0.225, -0.717, 12.571]], "sites_fractional": [["Ba", 0.6538, 0.1, 0.9063], ["O", 0.7943, 0.7484, 0.8129], ["O", 0.7891, 0.5234, 0.913], ["Ti", 0.4577, 0.6508, 0.3655], ["Ba", 0.9326, 0.191, 0.4542], ["Ba", 0.7502, 0.6556, 0.269], ["Ti", 0.1242, 0.7619, 0.3162], ["Ba", 0.3711, 0.9168, 0.9004], ["O", 0.4991, 0.8491, 0.5749], ["O", 0.7222, 0.2072, 0.7561], ["O", 0.9978, 0.3353, 0.6255], ["Ba", 0.6575, 0.7436, 0.9692], ["O", 0.3428, 0.9963, 0.5], ["Ti", 0.3483, 0.8469, 0.5174], ["O", 0.1868, 0.0382, 0.9638], ["Ti", 0.1732, 0.9611, 0.0952], ["Ba", 0.1715, 0.261, 0.0629], ["O", 0.7262, 0.2782, 0.5461], ["Ba", 0.6535, 0.4175, 0.754], ["Ti", 0.0594, 0.002, 0.8823], ["O", 0.4624, 0.0555, 0.7675], ["O", 0.8386, 0.0745, 0.5924], ["Ti", 0.0293, 0.7559, 0.938], ["O", 0.1681, 0.6236, 0.2643], ["Ti", 0.6278, 0.9857, 0.1433], ["Ba", 0.3412, 0.0063, 0.2927], ["O", 0.5722, 0.6436, 0.7936], ["O", 0.9299, 0.0732, 0.9149], ["Ti", 0.9161, 0.396, 0.2942], ["Ba", 0.9487, 0.2494, 0.7905], ["Ba", 0.1967, 0.4728, 0.8653], ["O", 0.6891, 0.3268, 0.0027], ["Ti", 0.924, 0.8363, 0.4446], ["O", 0.0429, 0.3573, 0.9464], ["Ba", 0.9416, 0.5367, 0.5472], ["Ba", 0.9082, 0.9034, 0.1709], ["O", 0.3481, 0.5718, 0.7059], ["Ba", 0.4725, 0.4237, 0.0656], ["O", 0.2076, 0.8131, 0.4349], ["O", 0.5852, 0.08, 0.5737], ["Ba", 0.6511, 0.3976, 0.4085], ["O", 0.968, 0.9679, 0.4052], ["O", 0.5981, 0.6388, 0.4004], ["O", 0.0709, 0.0604, 0.7574], ["O", 0.0522, 0.8485, 0.8213], ["Ti", 0.5413, 0.9779, 0.6661], ["Ba", 0.1596, 0.7007, 0.6692], ["O", 0.6591, 0.9346, 0.7339], ["O", 0.6939, 0.857, 0.1872], ["O", 0.1421, 0.851, 0.2117], ["O", 0.8378, 0.4656, 0.1466], ["O", 0.1431, 0.6804, 0.9829], ["Ti", 0.4044, 0.5153, 0.5711], ["O", 0.9945, 0.8022, 0.5658], ["Ba", 0.1317, 0.0052, 0.5651], ["Ba", 0.2015, 0.4359, 0.3597], ["O", 0.0425, 0.9071, 0.0232], ["O", 0.3981, 0.6961, 0.9321], ["O", 0.8046, 0.541, 0.6931], ["O", 0.8413, 0.2691, 0.2879], ["O", 0.4295, 0.5514, 0.2514], ["O", 0.0305, 0.3654, 0.1974], ["O", 0.8215, 0.5014, 0.3756], ["O", 0.0024, 0.6259, 0.8124], ["O", 0.1716, 0.2157, 0.5038], ["Ba", 0.6068, 0.9144, 0.3999], ["O", 0.22, 0.3154, 0.7115], ["Ba", 0.6535, 0.6965, 0.6218], ["Ba", 0.3066, 0.6842, 0.1197], ["Ba", 0.0269, 0.5364, 0.0891], ["O", 0.9158, 0.7215, 0.0139], ["Ba", 0.8705, 0.9131, 0.7169], ["O", 0.423, 0.8006, 0.3503], ["O", 0.5431, 0.0449, 0.2525], ["O", 0.3093, 0.9057, 0.0942], ["Ti", 0.4447, 0.5944, 0.8257], ["O", 0.638, 0.567, 0.0838], ["O", 0.7419, 0.0629, 0.1063], ["Ti", 0.7177, 0.1554, 0.6156], ["O", 0.4709, 0.4554, 0.8672], ["O", 0.5585, 0.9506, 0.0124], ["O", 0.367, 0.3824, 0.5012], ["Ti", 0.7409, 0.4676, 0.0352], ["O", 0.0081, 0.3853, 0.4062], ["O", 0.2869, 0.8541, 0.6428], ["Ba", 0.8742, 0.2227, 0.0827], ["O", 0.3753, 0.6332, 0.4856], ["O", 0.971, 0.74, 0.3235], ["Ba", 0.3698, 0.2031, 0.611], ["O", 0.275, 0.4389, 0.0472], ["O", 0.5471, 0.4974, 0.5849], ["Ti", 0.1377, 0.3424, 0.5957], ["O", 0.1712, 0.0858, 0.1864], ["O", 0.1518, 0.4923, 0.5633], ["Ti", 0.8566, 0.6121, 0.8178], ["O", 0.783, 0.8133, 0.4564]]}, "run_times": ["r²SCAN and HSE06 on the channel's crystal in our DFT code (4 atoms): 11 s on 16 vCPUs (Intel Xeon).", "melt, quench and vibrations of the glass with PET-MAD, 6 runs (96 atoms): 1,860 to 1,978 s each on 4 vCPUs (AMD EPYC).", "r²SCAN relaxation of the glass in our DFT code, 6 runs (96 atoms): 281 to 970 s each on 16 vCPUs (AMD EPYC, Intel Xeon).", "levels of the glass in our DFT code, once with HSE06 and twice with dielectric-dependent PBE0, 6 runs (96 atoms): 340 to 769 s each on 16 vCPUs (AMD EPYC, Intel Xeon).", "melt and quench of the insulator on the channel with PET-MAD, 10 runs (278 atoms): 616 to 1,080 s each on 16 vCPUs (AMD EPYC, Intel Xeon).", "r²SCAN relaxation of the stack in our DFT code, 10 runs (368 atoms): 624 to 1,357 s each on 16 vCPUs (Intel Xeon)."]}